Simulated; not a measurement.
{"formula": "SrAu2GeSe2S2", "space_group": "C2", "property": "effective masses", "method": {"name": "r²SCAN+rVV10 without spin–orbit coupling or phonons, as the bare bands' conductivity masses, averaged over each edge's carriers at 300 K", "program": "The DFT code and BoltzTraP2 26.3.1", "known_error": "In our tests against HSE06 with spin–orbit coupling, r²SCAN's mean masses were 8% off for the electrons of 12 semiconductors and 13% off for the holes of nine, which were mostly too light."}, "notes": ["A carrier's mass is the harmonic mean over directions.", "The distance to the next band is the least at one k-point, among the states within 0.1 eV of the edge.", "Spin–orbit coupling on its heavy atoms can change the masses markedly.", "Coordinates of k are in the reciprocal axes of the conventional cell."], "caution": "The crystal's structure or ground state is in some doubt; see the notes after the results.", "structure": {"cell": {"a": 10.358, "b": 7.616, "c": 6.485, "beta": 128.1}, "sites": [["Sr", "2a", 0, 0, 0], ["Au", "2b", 0, 0.3077, 0.5], ["Au", "2b", 0, 0.694, 0.5], ["Ge", "2a", 0, 0.5133, 0], ["Se", "4c", 0.1757, 0.3285, 0.9761], ["S", "4c", 0.1581, 0.6838, 0.3571]], "relaxed_in": "r²SCAN+rVV10", "starting_structure": "a calculated one from the Open Quantum Materials Database"}, "values": {"electron_mass_mₑ": 0.31, "electron_masses_by_direction_mₑ": {"at 5° from c": 0.25, "along b": 0.33, "at 5° from the normal to the bc plane": 0.38}, "electron_density_of_states_mass_mₑ": 0.31, "effective_density_of_conduction_states_at_300_K_per_cm3": 4.4e+18, "conduction_bottom_at": "Γ", "distance_to_the_next_conduction_band_eV": 1.46, "hole_mass_mₑ": 0.55, "hole_masses_by_direction_mₑ": {"at 4° from the normal to the bc plane": 0.34, "along b": 0.5, "at 4° from c": 1.9}, "hole_density_of_states_mass_mₑ": 0.72, "effective_density_of_valence_states_at_300_K_per_cm3": 1.5e+19, "valence_top_at": "zone-boundary point k = (1, 0, 0)", "distance_to_the_next_valence_band_eV": 0.94}, "ground_state": {"method": "r²SCAN+rVV10", "program": "dft", "energy_above_hull_meV_per_atom": 55, "magnetic_order": "none"}, "notes_on_the_results": {"notes": ["The remaining notes are on the crystal's structure and ground state.", "At its size, the gap in r²SCAN+rVV10 is typically 20 to 40% too narrow, by our tests, and can be under half the real one."]}, "run_times": {"this_property": ["r²SCAN+rVV10 single point with band energies, 6 runs (8 atoms, 108 k-points): from 12 s (bands at 78 k-points) to 23 s (bands at 255 k-points) on 16 vCPUs (AMD EPYC), summing to 1.7 min.", "BoltzTraP2, band interpolation and Boltzmann transport (8 atoms, 2 bands, 591 irreducible k-points): 29 s on 4 vCPUs (AMD EPYC).", "Together these used 29 vCPU-minutes."]}}